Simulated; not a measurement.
{"formula": "C10H8AgCuN5O8", "space_group": "P-1", "property": "electric field gradients and quadrupole couplings", "method": {"name": "r²SCAN+rVV10", "program": "dft", "known_error": "In our tests on 74 crystals, none a known magnet or with a U, 83 quadrupole couplings lay typically 10% from the measured ones, but small ones can be far off, and in four salts with nearly degenerate d orbitals Fe's Mössbauer splittings were mostly 1.6 to 3 times too large."}, "notes": ["The gradients are for atoms at rest. Vzz is the tensor's principal value of largest size. A coupling is the size of eQVzz/h, for the isotope's tabulated quadrupole moment Q (Stone, IAEA, INDC(NDS)-0833, 2021). A site's number counts its element's sites in the structure's order.", "The gradients are those of the magnetic state, whose order, uneven filling of the orbitals or slight distortion can give a site a gradient or an asymmetry that the structure's symmetry forbids. Where it makes a site's atoms differ, the largest is given. An NQR line leaves out the hyperfine field of that order, which would split it.", "Our tests had no ²H, and no ¹⁴N in a molecule. Where water or a CH₃, NH₃ or NH₄ group turns, a measured coupling is an average, and can be far smaller.", "The remaining notes are on the crystal's structure and ground state.", "Without a U, the gap in r²SCAN+rVV10 of a compound with moments on an open d shell can be several times too narrow.", "r²SCAN+rVV10 can choose the wrong magnetic order, or give one to a crystal that really has none."], "caution": "Some of these results are doubtful; see the notes after them.", "structure": {"cell": {"a": 6.051, "b": 8.302, "c": 13.549, "alpha": 78.68, "beta": 88.21, "gamma": 88.09}, "sites": [["Ag", "2i", 0.0555, 0.8009, 0.7411], ["Cu", "1a", 0, 0, 0], ["Cu", "1h", 0.5, 0.5, 0.5], ["C", "2i", 0.0014, 0.1305, 0.5769], ["C", "2i", 0.0982, 0.7221, 0.4704], ["C", "2i", 0.1449, 0.5426, 0.1897], ["C", "2i", 0.1535, 0.3139, 0.9434], ["C", "2i", 0.1722, 0.7015, 0.1362], ["C", "2i", 0.1796, 0.4736, 0.8908], ["C", "2i", 0.2934, 0.9177, 0.3122], ["C", "2i", 0.3161, 0.2217, 0.0173], ["C", "2i", 0.3916, 0.7702, 0.3578], ["C", "2i", 0.3895, 0.2946, 0.6755], ["O", "2i", 0.2198, 0.9276, 0.8681], ["O", "2i", 0.2638, 0.0754, 0.0578], ["O", "2i", 0.3135, 0.4239, 0.6179], ["O", "2i", 0.2979, 0.2236, 0.754], ["O", "2i", 0.3461, 0.2983, 0.4113], ["O", "2i", 0.3659, 0.8627, 0.5981], ["O", "2i", 0.4864, 0.29, 0.0333], ["O", "2i", 0.4925, 0.2778, 0.2654], ["N", "2i", 0.0218, 0.7716, 0.0711], ["N", "2i", 0.0296, 0.5446, 0.8241], ["N", "2i", 0.0973, 0.968, 0.3456], ["N", "2i", 0.294, 0.6749, 0.4374], ["N", "2i", 0.4911, 0.2376, 0.3593], ["H", "2i", 0.0217, 0.6449, 0.5353], ["H", "2i", 0.1621, 0.0918, 0.5511], ["H", "2i", 0.2659, 0.4817, 0.2428], ["H", "2i", 0.3143, 0.7728, 0.1449], ["H", "2i", 0.2817, 0.027, 0.8274], ["H", "2i", 0.3214, 0.5434, 0.9025], ["H", "2i", 0.3436, 0.8551, 0.8976], ["H", "2i", 0.3723, 0.9972, 0.2488]], "relaxed_in": "r²SCAN+rVV10", "starting_structure": "a measured one from the Crystallography Open Database"}, "values": {"sites": {"Ag": {"Vzz_1e21_V_per_m2": -13.7, "asymmetry": 0.56}, "Cu1": {"Vzz_1e21_V_per_m2": -14.7, "asymmetry": 0.2, "Vzz_axis": "at 89° to its shortest bond (to N)", "isotope": "63Cu", "quadrupole_coupling_size_MHz": 78.2, "highest_NQR_line_MHz": 39.4}, "Cu2": {"Vzz_1e21_V_per_m2": -9.28, "asymmetry": 0.38, "Vzz_axis": "at 90° to its shortest bond (to O)", "isotope": "63Cu", "quadrupole_coupling_size_MHz": 49.4, "highest_NQR_line_MHz": 25.3}, "C1": {"Vzz_1e21_V_per_m2": 3.45, "asymmetry": 0.79}, "C2": {"Vzz_1e21_V_per_m2": 3.34, "asymmetry": 0.84}, "C3": {"Vzz_1e21_V_per_m2": 3.57, "asymmetry": 0.84}, "C4": {"Vzz_1e21_V_per_m2": 2.49, "asymmetry": 0.9}, "C5": {"Vzz_1e21_V_per_m2": 3.1, "asymmetry": 0.85}, "C6": {"Vzz_1e21_V_per_m2": 3.52, "asymmetry": 0.84}, "C7": {"Vzz_1e21_V_per_m2": 3.27, "asymmetry": 0.81}, "C8": {"Vzz_1e21_V_per_m2": 3.27, "asymmetry": 0.3}, "C9": {"Vzz_1e21_V_per_m2": 2.4, "asymmetry": 0.94}, "C10": {"Vzz_1e21_V_per_m2": 3.27, "asymmetry": 0.31}, "O1": {"Vzz_1e21_V_per_m2": -11.0, "asymmetry": 0.97, "isotope": "17O", "quadrupole_coupling_size_MHz": 6.84, "highest_NQR_line_MHz": 1.82}, "O2": {"Vzz_1e21_V_per_m2": 9.92, "asymmetry": 0.84, "isotope": "17O", "quadrupole_coupling_size_MHz": 6.14, "highest_NQR_line_MHz": 1.67}, "O3": {"Vzz_1e21_V_per_m2": 9.95, "asymmetry": 0.79, "isotope": "17O", "quadrupole_coupling_size_MHz": 6.16, "highest_NQR_line_MHz": 1.69}, "O4": {"Vzz_1e21_V_per_m2": -13.6, "asymmetry": 0.3, "isotope": "17O", "quadrupole_coupling_size_MHz": 8.43, "highest_NQR_line_MHz": 2.49}, "O5": {"Vzz_1e21_V_per_m2": 21.8, "asymmetry": 0.88, "isotope": "17O", "quadrupole_coupling_size_MHz": 13.5, "highest_NQR_line_MHz": 3.64}, "O6": {"Vzz_1e21_V_per_m2": 21.2, "asymmetry": 0.87, "isotope": "17O", "quadrupole_coupling_size_MHz": 13.1, "highest_NQR_line_MHz": 3.55}, "O7": {"Vzz_1e21_V_per_m2": -12.8, "asymmetry": 0.35, "isotope": "17O", "quadrupole_coupling_size_MHz": 7.92, "highest_NQR_line_MHz": 2.32}, "O8": {"Vzz_1e21_V_per_m2": 21.1, "asymmetry": 0.89, "isotope": "17O", "quadrupole_coupling_size_MHz": 13.1, "highest_NQR_line_MHz": 3.52}, "N1": {"Vzz_1e21_V_per_m2": -6.91, "asymmetry": 0.42, "isotope": "14N", "quadrupole_coupling_size_MHz": 3.42, "highest_NQR_line_MHz": 2.92}, "N2": {"Vzz_1e21_V_per_m2": -7.82, "asymmetry": 0.46, "isotope": "14N", "quadrupole_coupling_size_MHz": 3.86, "highest_NQR_line_MHz": 3.35}, "N3": {"Vzz_1e21_V_per_m2": -8.16, "asymmetry": 0.47, "isotope": "14N", "quadrupole_coupling_size_MHz": 4.03, "highest_NQR_line_MHz": 3.5}, "N4": {"Vzz_1e21_V_per_m2": -6.61, "asymmetry": 0.39, "isotope": "14N", "quadrupole_coupling_size_MHz": 3.27, "highest_NQR_line_MHz": 2.77}, "N5": {"Vzz_1e21_V_per_m2": -0.45, "asymmetry": 0.64, "isotope": "14N", "quadrupole_coupling_size_MHz": 0.224, "highest_NQR_line_MHz": 0.204}, "H1": {"Vzz_1e21_V_per_m2": 2.76, "asymmetry": 0.05, "isotope": "2H", "quadrupole_coupling_size_MHz": 0.191, "highest_NQR_line_MHz": 0.145}, "H2": {"Vzz_1e21_V_per_m2": 2.71, "asymmetry": 0.03, "isotope": "2H", "quadrupole_coupling_size_MHz": 0.187, "highest_NQR_line_MHz": 0.142}, "H3": {"Vzz_1e21_V_per_m2": 2.64, "asymmetry": 0.1, "isotope": "2H", "quadrupole_coupling_size_MHz": 0.183, "highest_NQR_line_MHz": 0.141}, "H4": {"Vzz_1e21_V_per_m2": 2.78, "asymmetry": 0.06, "isotope": "2H", "quadrupole_coupling_size_MHz": 0.192, "highest_NQR_line_MHz": 0.147}, "H5": {"Vzz_1e21_V_per_m2": 3.54, "asymmetry": 0.09, "isotope": "2H", "quadrupole_coupling_size_MHz": 0.244, "highest_NQR_line_MHz": 0.189}, "H6": {"Vzz_1e21_V_per_m2": 2.63, "asymmetry": 0.06, "isotope": "2H", "quadrupole_coupling_size_MHz": 0.181, "highest_NQR_line_MHz": 0.139}, "H7": {"Vzz_1e21_V_per_m2": 3.1, "asymmetry": 0.12, "isotope": "2H", "quadrupole_coupling_size_MHz": 0.214, "highest_NQR_line_MHz": 0.167}, "H8": {"Vzz_1e21_V_per_m2": 2.72, "asymmetry": 0.08, "isotope": "2H", "quadrupole_coupling_size_MHz": 0.188, "highest_NQR_line_MHz": 0.145}}}, "ground_state": {"method": "r²SCAN+rVV10", "program": "dft", "energy_above_hull_meV_per_atom": 330, "magnetic_order": "ferromagnetic", "kind_of_order_is_decided_in_this_method": false}, "notes_on_the_results": {"notes": ["By Löwdin's projections, Cu1's d orbitals hold 9.28 electrons, and dxy + dx²−y² − (dxz + dyz)/2 − dz² is −0.59, with z along the axis of Vzz; Cu2's d orbitals hold 9.28 electrons, and dxy + dx²−y² − (dxz + dyz)/2 − dz² is −0.56, with z along the axis of Vzz. These counts move charge from anions to cations, so they compare only between sites with like neighbours, and to about 0.03 electron. A positive imbalance makes Vzz more positive, but uneven p orbitals, which aren't counted, often outweigh it.", "Where the asymmetry is near 1, Vzz's sign and axis say little.", "The remaining notes are on the crystal's structure and ground state.", "Its volume ends 7% smaller than in the measured structure from which it began.", "The magnetic order is undecided, since the lowest states are too close to rank with confidence."]}, "run_times": {"this_property": ["r²SCAN+rVV10 single point with electric field gradients (66 atoms, 72 k-points, spin-polarised): 2.2 min on 16 vCPUs (AMD EPYC).", "r²SCAN+rVV10 single point (66 atoms, 72 k-points, spin-polarised): 3.1 min on 16 vCPUs (AMD EPYC).", "Together these used 85 vCPU-minutes."]}}